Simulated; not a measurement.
{"formula": "BaSrTi2O6", "space_group": "P4/mmm", "property": "band gap under pressure", "method": {"name": "r²SCAN, from cells of slightly less and more volume with the shape and atoms relaxed, at 0 K", "program": "dft", "known_error": "In our tests of r²SCAN on nine mostly stiff crystals without moments, the gap's dE/d ln V was on average 1.0 eV from the measured one and its dE/dP 7 meV per GPa, though a soft crystal's error per GPa can be many times that."}, "notes": ["The remaining notes are on the crystal's structure and ground state.", "The gap in r²SCAN is typically 20 to 30% too narrow, by our tests."], "caution": "Some of these results are doubtful; see the notes after them.", "structure": {"cell": {"a": 3.951, "c": 7.899}, "sites": [["Ba", "1a", 0, 0, 0], ["Sr", "1b", 0, 0, 0.5], ["Ti", "2h", 0.5, 0.5, 0.2551], ["O", "1c", 0.5, 0.5, 0], ["O", "1d", 0.5, 0.5, 0.5], ["O", "4i", 0, 0.5, 0.2583]], "relaxed_in": "r²SCAN", "starting_structure": "a calculated one from the Alexandria database"}, "values": {"gap_slope_with_pressure_meV_per_GPa": 12.9, "gap_slope_with_log_volume_eV": -2.39, "least_direct_gap_slope_with_log_volume_eV": -2.79, "hydrostatic_bulk_modulus_GPa": 185}, "ground_state": {"method": "r²SCAN", "program": "dft", "energy_above_hull_meV_per_atom": 5, "band_gap_eV": 2.21, "magnetic_order": "none"}, "notes_on_the_results": {"notes": ["With 2% less and more volume (steps of 0.02 in ln V), and the shape and atoms relaxed, the pressure changes by +3.85 and −3.53 GPa, which is a bulk modulus of 185 GPa. Each 1% of volume changes a by 0.33% and c by 0.34%.", "The r²SCAN gap changes by +47 meV when squeezed and by −48 meV when stretched, so dE/d ln V is −2.39 eV and dE/dP is 12.9 meV per GPa.", "The least direct gap changes by +56 meV when squeezed and by −56 meV when stretched, so its dE/d ln V is −2.79 eV and its dE/dP is 15.1 meV per GPa.", "Its elastic constants didn't settle whether the structure is mechanically stable, and these results are for it with its symmetry kept."]}, "run_times": {"this_property": ["r²SCAN relaxation in a fixed cell, 5 runs (10 atoms, 294 k-points): from 11 s (2 steps) to 17 s (3 steps) on 4 vCPUs (AMD EPYC), summing to 67 s.", "r²SCAN single point with band energies, 3 runs (10 atoms, 64 k-points): from 8 s (bands at 27 k-points) to 9 s (bands at 43 k-points) on 4 vCPUs (AMD EPYC), summing to 25 s.", "Together these used 6.1 vCPU-minutes."]}}